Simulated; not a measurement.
{"formula": "Li2GeWO6", "space_group": "R3", "property": "electric field gradients and quadrupole couplings", "method": {"name": "r²SCAN", "program": "dft", "known_error": "In our tests on 74 crystals, 83 quadrupole couplings of various elements lay typically 10% from the measured ones, and within 25% four times in five, though small ones can be far off."}, "notes": ["The gradients are for atoms at rest. Vzz is the tensor's principal value of largest size. A coupling is the size of eQVzz/h, for the isotope's tabulated quadrupole moment Q (Stone, IAEA, INDC(NDS)-0833, 2021). A site's number counts its element's sites in the structure's order.", "Spin–orbit coupling is left out, which can move the gradients at and beside W. In our tests it moved some heavy elements' by next to nothing, and Bi's in Bi₂Se₃ by over half.", "We haven't compared a gradient at W with measurement, so the known error doesn't cover it.", "The remaining notes are on the crystal's structure and ground state.", "In a wide-gap oxide of Ti, V, Nb, Ta, Mo or W, the gap in r²SCAN is typically 0 to 15% below the measured edge of absorption, by our tests."], "caution": "Some of these results are doubtful; see the notes after them.", "values": {"sites": {"Li1": {"Vzz_1e21_V_per_m2": 0.048, "asymmetry": 0.0, "Vzz_axis": "along c", "isotope": "7Li", "quadrupole_coupling_size_MHz": 0.047, "highest_NQR_line_MHz": 0.023}, "Li2": {"Vzz_1e21_V_per_m2": 0.08, "asymmetry": 0.0, "Vzz_axis": "along c", "isotope": "7Li", "quadrupole_coupling_size_MHz": 0.077, "highest_NQR_line_MHz": 0.039}, "Ge": {"Vzz_1e21_V_per_m2": 4.83, "asymmetry": 0.0, "isotope": "73Ge", "quadrupole_coupling_size_MHz": 22.9, "highest_NQR_line_MHz": 3.82}, "W": {"Vzz_1e21_V_per_m2": 21.8, "asymmetry": 0.0}, "O1": {"Vzz_1e21_V_per_m2": 2.24, "asymmetry": 0.21, "isotope": "17O", "quadrupole_coupling_size_MHz": 1.39, "highest_NQR_line_MHz": 0.413}, "O2": {"Vzz_1e21_V_per_m2": 6.29, "asymmetry": 0.84, "isotope": "17O", "quadrupole_coupling_size_MHz": 3.89, "highest_NQR_line_MHz": 1.06}}}, "structure": {"cell": {"a": 5.018, "c": 14.107}, "sites": [["Li", "3a", 0, 0, 0], ["Li", "3a", 0, 0, 0.2817], ["Ge", "3a", 0, 0, 0.4975], ["W", "3a", 0, 0, 0.7958], ["O", "9b", 0.0171, 0.6381, 0.0713], ["O", "9b", 0.0495, 0.3461, 0.5557]], "relaxed_in": "r²SCAN", "starting_structure": "a calculated one from the Open Quantum Materials Database"}, "ground_state": {"method": "r²SCAN", "program": "dft", "energy_above_hull_meV_per_atom": 75, "magnetic_order": "none"}, "notes_on_the_results": {"notes": ["Where the asymmetry is near 1, Vzz's sign and axis say little."]}, "run_times": {"this_property": ["r²SCAN single point with electric field gradients (10 atoms, 432 k-points): 23 s on 4 vCPUs (Intel Xeon)."]}}